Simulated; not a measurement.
{"material": "amorphous Ge₄₇Se₃₀Te₂₃", "family": "selector and phase-change alloys", "design": {"base": "Ge", "second": "Te", "second_percent": 23, "third": "Se", "third_percent": 30, "fourth": null, "fourth_percent": 0}, "nominal_atomic_percent": {"Ge": 47.0, "Se": 30.0, "Te": 23.0}, "method": "One cell of this glass, which learned potentials quenched from the melt and DFT then relaxed. One cell's values scatter about the glass's. The melts were cooled under a load, which was chosen to bring six trial glasses near their measured densities. So fast a quench leaves more disorder than a real glass has, and the composition may really crystallise or unmix. VASP then calculated the cells in r²SCAN+rVV10 at one k-point, without spin. A cell counts as relaxed if no force is over 0.15 eV/Å. A learned potential proposes how the ions follow a strain or a field, and directions in which it slides are pinned. That can leave one cell's modulus a fifth too high. The moduli are Voigt's averages, an upper bound. Neighbours are counted within 0.4 Å of the sum of their covalent radii but not across four-membered rings, and their means are over the atoms. The mean bond length averages each kind of bond's median. The formation energy is from the elements' crystals and molecules, whose runs had their own cutoff and k-meshes, with no correction. The electrons' responses are plain r²SCAN's. The spectrum is of independent electrons on a finer mesh, with the empty bands raised by HSE06's shift. Tauc's line is fitted where α is 100,000 to 400,000 per cm. The index is at 1550 nm, from that spectrum alone. The index leaves out the defects' absorption, below the Tauc gap or under 0.25 eV in r²SCAN. A nearly gapless cell's index can be a fifth from the others'.", "check_against_measurements": {"summary": "Against measurements on chalcogenide films and glasses, this method's mean error, and its root-mean-square error in a change, were: density 3% low and 4% (32 cases, and 1 with no value); Young's modulus 14% low and 20% (32 cases); index 7% high and 11% (18 cases); dielectric constant κ 4% high and 24% (8 cases, and 2 with no value); Tauc gap 22% low and 29% (27 cases). Over amorphous materials of all sorts, they were 1% high and 2% for 50 bond lengths, and 1% high and 13% for 53 coordination numbers. Between like materials the Tauc gap did no better than predicting no change. There were too few cases to judge dielectric constant κ. No formation energy or thermal conductivity was compared.", "properties": {"density": {"bar": "met", "least_change_taken_as_resolved": "10%"}, "Young's modulus": {"bar": "missed, with an error in a change of 20%, against a bar of 13% and 44% for predicting no change", "least_change_taken_as_resolved": "22%"}, "refractive index": {"bar": "missed, with an error in a change of 11%, against a bar of 3.5% and 22% for predicting no change", "least_change_taken_as_resolved": "13%"}, "mean bond length": {"bar": "missed, with an error in a change of 2.7% among films, against a bar of 2% and 22% for predicting no change", "least_change_taken_as_resolved": "4%"}, "mean coordination number": {"bar": "missed, with an error in a change of 13% (15% among films), against a bar of 10% and 69% for predicting no change", "least_change_taken_as_resolved": "17%"}}, "failed": {"Tauc gap, between like materials": "an error in a change of 29%, against a bar of 9% and 24% for predicting no change"}}, "atoms_in_the_cell": {"Ge": 47, "Se": 30, "Te": 23}, "density_g_per_cm3": 5.146, "youngs_modulus_gpa": 30.738, "mean_coordination": 2.94, "mean_bond_length_angstrom": 2.621, "formation_energy_ev_per_atom": -0.054, "bulk_modulus_gpa": 20.534, "shear_modulus_gpa": 12.29, "failures": [], "structure_from_the_learned_potential": {"cubic_cell_side_angstrom": 14.021, "positions_angstrom": {"Ge": [[0.589, 1.832, 4.236], [10.787, 1.717, 7.883], [0.627, 12.117, 10.507], [1.511, 7.674, 6.704], [6.826, 10.556, 1.632], [12.786, 9.133, 12.149], [10.084, 0.18, 10.921], [11.18, 12.76, 9.223], [4.302, 6.797, 12.557], [7.987, 4.784, 12.064], [0.537, 5.137, 3.469], [1.941, 5.127, 6.808], [4.903, 2.815, 7.102], [8.765, 1.646, 4.986], [4.922, 4.471, 1.956], [10.154, 7.567, 2.073], [6.061, 4.113, 10.61], [1.886, 13.463, 6.977], [9.7, 3.696, 1.734], [6.861, 0.631, 9.112], [3.535, 11.469, 9.685], [11.452, 5.702, 7.871], [2.915, 12.934, 3.351], [4.818, 10.111, 11.345], [6.178, 1.01, 13.648], [11.62, 1.757, 12.06], [11.629, 8.91, 8.656], [8.1, 13.635, 12.298], [12.059, 3.93, 10.924], [6.541, 6.408, 2.218], [11.831, 0.711, 1.257], [10.889, 12.23, 6.704], [5.638, 0.752, 5.559], [12.485, 11.454, 1.067], [1.11, 3.554, 13.953], [13.854, 9.14, 4.018], [7.921, 8.584, 4.877], [13.221, 4.433, 1.421], [2.425, 3.473, 11.143], [4.815, 10.465, 5.849], [6.771, 6.965, 12.443], [2.734, 12.47, 13.8], [13.616, 12.537, 4.359], [10.495, 9.031, 5.624], [8.41, 11.999, 4.852], [7.634, 0.026, 1.904], [5.785, 6.675, 6.177]], "Se": [[12.095, 2.772, 2.767], [7.516, 7.893, 0.504], [0.586, 13.698, 2.535], [12.514, 10.252, 6.901], [1.471, 10.439, 9.041], [13.338, 13.767, 9.519], [3.936, 5.438, 10.564], [6.743, 2.444, 4.061], [13.992, 4.281, 5.665], [3.022, 8.699, 11.996], [12.591, 13.931, 5.958], [8.896, 9.973, 3.016], [9.719, 7.869, 7.74], [7.204, 10.392, 6.539], [11.89, 11.131, 3.581], [7.378, 12.511, 10.241], [9.012, 2.015, 9.77], [11.373, 9.394, 0.201], [1.95, 3.284, 2.733], [1.555, 11.519, 5.305], [13.243, 7.237, 8.912], [2.63, 13.367, 10.858], [10.121, 3.243, 6.045], [12.661, 3.228, 8.71], [9.728, 0.239, 3.298], [2.781, 1.035, 5.261], [6.287, 12.555, 3.409], [8.005, 0.062, 6.601], [0.042, 11.233, 12.593], [10.023, 1.837, 13.874]], "Te": [[8.876, 12.088, 0.316], [2.036, 7.232, 3.973], [4.514, 12.656, 7.591], [0.398, 9.46, 1.345], [13.818, 1.137, 13.264], [2.945, 10.49, 1.807], [3.707, 0.74, 0.954], [6.946, 8.806, 10.608], [3.099, 5.965, 0.627], [4.06, 8.324, 7.535], [2.434, 2.951, 8.393], [5.263, 11.862, 13.192], [6.818, 4.313, 8.141], [11.09, 5.544, 0.285], [4.104, 4.661, 5.307], [6.852, 3.62, 0.272], [10.266, 5.73, 10.35], [0.207, 5.17, 11.719], [8.597, 5.727, 3.663], [5.131, 1.72, 11.129], [11.934, 7.214, 4.208], [10.825, 10.417, 10.607], [5.429, 8.269, 3.757]]}}, "structure_relaxed_by_dft": {"cubic_cell_side_angstrom": 14.117, "positions_angstrom": {"Ge": [[0.689, 1.87, 4.372], [10.816, 1.749, 7.94], [0.615, 12.194, 10.547], [1.524, 7.786, 6.803], [6.895, 10.438, 1.607], [12.87, 9.175, 12.276], [10.095, 0.244, 11.005], [11.194, 12.833, 9.319], [4.329, 6.837, 12.679], [8.108, 4.875, 12.193], [0.51, 5.191, 3.549], [1.982, 5.206, 6.885], [4.983, 2.784, 7.12], [8.812, 1.658, 5.014], [5.0, 4.416, 1.955], [10.236, 7.548, 2.184], [6.158, 4.221, 10.685], [1.93, 13.681, 7.047], [9.838, 3.621, 1.823], [6.862, 0.728, 9.077], [3.538, 11.514, 9.689], [11.509, 5.719, 7.946], [2.899, 12.854, 3.493], [4.777, 10.148, 11.407], [6.202, 1.057, 13.602], [11.628, 1.814, 12.186], [11.735, 8.977, 8.691], [8.095, 13.678, 12.351], [12.02, 4.017, 11.038], [6.62, 6.392, 2.242], [12.024, 0.735, 1.357], [10.926, 12.305, 6.738], [5.771, 0.473, 5.336], [12.688, 11.521, 1.021], [1.136, 3.594, 14.036], [13.944, 9.225, 4.016], [7.959, 8.587, 4.909], [13.325, 4.486, 1.425], [2.459, 3.479, 11.188], [4.842, 10.49, 5.82], [6.797, 7.019, 12.546], [2.735, 12.596, 13.945], [13.647, 12.714, 4.369], [10.577, 9.215, 5.659], [8.511, 11.998, 4.896], [7.748, 14.065, 1.819], [5.865, 6.683, 6.266]], "Se": [[12.235, 2.824, 2.825], [7.604, 7.936, 0.524], [0.669, 13.815, 2.58], [12.631, 10.392, 6.965], [1.417, 10.563, 9.003], [13.364, 13.864, 9.659], [3.968, 5.484, 10.667], [6.755, 2.5, 4.187], [14.095, 4.329, 5.764], [3.014, 8.728, 12.161], [12.533, 14.092, 5.954], [8.959, 10.006, 3.026], [9.795, 8.018, 7.744], [7.216, 10.47, 6.557], [11.985, 11.275, 3.511], [7.273, 12.697, 10.312], [8.986, 2.068, 9.814], [11.432, 9.5, 0.203], [1.967, 3.345, 2.812], [1.486, 11.682, 5.383], [13.32, 7.258, 8.957], [2.642, 13.423, 10.904], [10.171, 3.267, 6.075], [12.65, 3.315, 8.809], [9.772, 0.272, 3.275], [2.909, 1.056, 5.282], [6.411, 12.681, 3.444], [8.097, 14.114, 6.598], [0.246, 11.194, 12.634], [10.11, 1.732, 14.061]], "Te": [[8.915, 12.091, 0.21], [1.999, 7.297, 4.083], [4.522, 12.735, 7.577], [0.373, 9.404, 1.321], [13.878, 1.205, 13.357], [2.924, 10.52, 1.841], [3.945, 0.771, 0.912], [6.94, 8.852, 10.706], [3.169, 5.993, 0.675], [4.129, 8.397, 7.575], [2.43, 3.021, 8.432], [5.237, 11.863, 13.283], [6.854, 4.499, 8.185], [11.152, 5.53, 0.311], [4.155, 4.747, 5.341], [6.937, 3.556, 0.257], [10.247, 5.87, 10.405], [0.17, 5.148, 11.826], [8.69, 5.74, 3.708], [5.199, 1.788, 11.131], [12.004, 7.281, 4.333], [10.917, 10.484, 10.69], [5.507, 8.32, 3.717]]}}, "run_times": ["melt and quench on a learned NEP in LAMMPS, and an anneal on PET-MAD-S 1.6, 6 runs (100 atoms): 951 to 995 s each on 4 vCPUs (AMD EPYC).", "r²SCAN+rVV10 relaxation in VASP, 6 runs (100 atoms): 375 to 974 s each on 16 vCPUs (AMD EPYC).", "r²SCAN response to a field in VASP, 2 runs (100 atoms): 2,361 to 2,533 s each on 16 vCPUs (AMD EPYC).", "r²SCAN+rVV10 force constants in VASP, 2 runs (100 atoms): 327 to 810 s each on 16 vCPUs (AMD EPYC, Intel Xeon).", "r²SCAN+rVV10 elastic constants in VASP, 6 runs (100 atoms): 532 to 1,382 s each on 16 vCPUs (AMD EPYC, Intel Xeon).", "HSE06 levels in VASP, 4 runs (100 atoms): 115 to 309 s each on 16 vCPUs (AMD EPYC, Intel Xeon).", "r²SCAN optical spectrum in VASP, 4 runs (100 atoms): 393 to 788 s each on 16 vCPUs (AMD EPYC, Intel Xeon).", "r²SCAN response to a field in VASP, with no result, 2 runs: 3,949 to 7,659 s each on 16 vCPUs (AMD EPYC, Intel Xeon)."]}